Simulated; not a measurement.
{"formula": "TlHgInCl2", "space_group": "P2_1/m", "property": "band gap", "method": {"name": "HSE06, without phonons or spin–orbit coupling, but for the values that name the coupling", "program": "dft", "known_error": "In our tests on 150 semiconductors to which it gave 1 to 4 eV, HSE06 missed the measured gap by 0.3 eV on average, and was up to about 1 eV too narrow in ionic ones."}, "notes": ["HSE06's band edges were sought on its k-mesh, at points where the ground state's bands lie at or near their edges, and where its own levels pointed to a narrower gap. So a place that symmetry doesn't fix is usually taken from those bands, and is only rough.", "The change that spin–orbit coupling makes to the gap is from HSE06 made self-consistent with it.", "In our tests on five halides of Tl or Pb, HSE06's gap with the coupling was 0.4 to 1.0 eV narrower than the measured one.", "Coordinates of k are in the reciprocal axes of the conventional cell."], "caution": "The crystal's structure or ground state is in some doubt; see the notes after the results.", "values": {"band_gap_eV": 1.43, "gap_type": "indirect", "valence_top_at": "Γ", "conduction_bottom_at": "near k = (0.44, 0.42, 0.17)", "least_direct_gap_eV": 1.78, "least_direct_gap_at": "near k = (0.43, 0, 0.08)", "band_gap_with_spin_orbit_eV": 1.34, "least_direct_gap_with_spin_orbit_eV": 1.71}, "structure": {"cell": {"a": 7.056, "b": 4.492, "c": 9.376, "beta": 94.62}, "sites": [["Tl", "2e", 0.2139, 0.25, 0.3748], ["Hg", "2e", 0.512, 0.25, 0.7671], ["In", "2e", 0.7423, 0.25, 0.0949], ["Cl", "2e", 0.7921, 0.25, 0.4128], ["Cl", "2e", 1.0099, 0.25, 0.8492]], "relaxed_in": "r²SCAN+rVV10", "starting_structure": "a calculated one from the Alexandria database"}, "ground_state": {"method": "r²SCAN+rVV10", "program": "dft", "energy_above_hull_meV_per_atom": 98, "band_gap_eV": 1.25, "band_gap_with_spin_orbit_eV": 1.16, "magnetic_order": "none"}, "notes_on_the_results": {"notes": ["The remaining notes are on the crystal's structure and ground state.", "The crystal's strongest bonds, judged by their lengths, formed layers before its relaxation, and now form a three-dimensional network."]}, "run_times": {"this_property": ["HSE06 single point with band energies, 2 runs (10 atoms): 12 s (18 k-points, bands at 2 k-points) and 40 s (72 k-points, bands at 7 k-points) on 16 vCPUs (Intel Xeon).", "HSE06+SOC single point with band energies (10 atoms, 18 k-points, bands at 2 k-points): 98 s on 16 vCPUs (Intel Xeon).", "Together these used 40 vCPU-minutes."]}}